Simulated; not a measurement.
{"formula": "BaZnVF7", "space_group": "P2_1/c", "property": "magnetic ground state among collinear orders", "method": {"name": "r²SCAN+U (U = 1 eV on V)", "program": "dft", "known_error": "On oxides and halides with a U in our tests, it told rightly whether a magnet has a net moment or is an antiferromagnet in 158 of 184, missed measured ordered moments by 0.3 μB on average, and gave an order to 10 of 11 that really have none. Its competing phases and elements may have used any of our builds. Put on one zero, their energies agreed within 0.13 meV per atom in nine of ten, but about one magnetic run in fifty ended in another state."}, "notes": ["The moments are spins alone, and a site's is that within a sphere whose radius is about 0.4 of its atom's shortest bond.", "In our tests on five chlorides and bromides, the gap in r²SCAN with a U was up to 1.5 eV too narrow. We have tested no fluoride, whose gap may be several eV too narrow."], "caution": "Some of these results are doubtful; see the notes after them.", "values": {"magnetic_order": "ferromagnetic", "kind_of_order_is_decided_in_this_method": false, "net_moment_μB_per_formula_unit": 2.0, "magnetisation_T": 0.18, "site_moments_μB": {"V": 1.5}}, "structure": {"cell": {"a": 5.583, "b": 9.914, "c": 9.544, "beta": 92.86}, "sites": [["Ba", "4e", 0.2398, 0.183, 0.0014], ["Zn", "4e", 0.1965, 0.6009, 0.8117], ["V", "4e", 0.3035, 0.6118, 0.1893], ["F", "4e", 0.0201, 0.7053, 0.2448], ["F", "4e", 0.1134, 0.5422, 0.6245], ["F", "4e", 0.1324, 0.0553, 0.6272], ["F", "4e", 0.2442, 0.692, 0.0026], ["F", "4e", 0.3923, 0.0566, 0.3786], ["F", "4e", 0.3876, 0.5411, 0.3667], ["F", "4e", 0.4765, 0.7194, 0.7518]], "relaxed_in": "r²SCAN+U (U = 1 eV on V)", "starting_structure": "a calculated one from the Materials Project"}, "ground_state": {"method": "r²SCAN+U", "program": "dft", "energy_above_hull_meV_per_atom": 0}, "notes_on_the_results": {"notes": ["The lowest orders that were compared lie within 1 meV per magnetic atom of each other, so in this method the crystal would order only below about 10 K, if at all, unless other pairs of spins couple more strongly.", "The magnetic order is undecided, since the lowest states are too close to rank with confidence. One of them has opposed spins and no net moment, and the values are for another.", "This is the lowest state found from 14 collinear starts. With the full k-points, and relaxed only where that promised a gain, the best other state, in which the share of V–V pairs that are opposed is none at 4.86 Å, none at 5.31 Å and all at 5.50 Å, lies within 0.1 meV per V of it. The gap depends on the order: in r²SCAN+U and on the same k-points, another state, with opposed spins and no net moment, has a gap that is 0.05 eV wider.", "The electrons with a U may settle in several states, and this is the lowest that a search found in this cell."]}}